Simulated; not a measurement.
{"formula": "Fr2NpF6", "space_group": "P-3m1", "property": "magnetic ground state among collinear orders", "method": {"name": "r²SCAN+U (U = 1 eV on Np)", "program": "dft", "known_error": "Our tests don't give its error for the magnetic order of a compound of Np or Pu, and it can choose the wrong order, or give one to a crystal that really has none."}, "notes": ["The moments are spins alone, and a site's is that within a sphere whose radius is about 0.4 of its atom's shortest bond.", "The values with spin–orbit coupling rest on a further run, with no atom moved and the spins started along c. All the others leave it out. A small change in an actinide's spin doesn't show that the coupling matters little.", "Nearly all the compounds of Fr from which the hull is built are copies of like elements' compounds, so a missing competing phase is likelier than usual.", "The moments on neptunium are the spins alone, without the orbital moment, which opposes the spin and is usually as large or larger. The real moments on neptunium, and their order, may be quite different, or they may vanish.", "With spin–orbit coupling a gap in r²SCAN+U is usually too narrow, so it needn't be nearer the real one than the gap without."], "caution": "Some of these results are doubtful; see the notes after them.", "values": {"magnetic_order": "ferromagnetic", "kind_of_order_is_decided_in_this_method": false, "net_moment_μB_per_formula_unit": 3.0, "magnetisation_T": 0.18, "site_moments_μB": {"Np": 2.58}, "with_spin_orbit": {"sizes_of_spin_moments_μB": {"Np": 2.45}, "net_spin_moment_μB_per_formula_unit": 2.87}, "without_it_on_the_same_k_points": {"sizes_of_spin_moments_μB": {"Np": 2.58}, "net_spin_moment_μB_per_formula_unit": 3.0}, "list_of_orders": [{"order": "spins opposed in half of the Np–Np pairs at 5.05 Å and 1/3 at 6.73 Å", "energy_meV_per_magnetic_atom": -0.1}, {"order": "spins opposed in all of the Np–Np pairs at 5.05 Å and none at 6.73 Å", "energy_meV_per_magnetic_atom": 0.0}, {"order": "parallel spins", "energy_meV_per_magnetic_atom": 0}, {"order": "spins opposed in all of the Np–Np pairs at 5.05 Å and 2/3 at 6.73 Å", "energy_meV_per_magnetic_atom": 0.0}]}, "structure": {"cell": {"a": 6.726, "c": 5.055}, "sites": [["Fr", "2d", "1/3", "2/3", 0.2996], ["Np", "1a", 0, 0, 0], ["F", "6i", 0.1573, 0.8427, 0.7688]], "relaxed_in": "r²SCAN+U (U = 1 eV on Np)", "starting_structure": "a guess, made by putting other elements into another crystal's structure, with its cell estimated from like compounds, by learned potentials and a fit to DFT's volumes"}, "ground_state": {"method": "r²SCAN+U", "program": "dft", "energy_above_hull_meV_per_atom": 0}, "notes_on_the_results": {"notes": ["By their coarse meshes of k-points, the list's energies can be several meV off.", "The lowest orders that were compared lie within 1 meV per magnetic atom of each other, so in this method the crystal would order only below about 10 K, if at all, unless other pairs of spins couple more strongly.", "The magnetic order is undecided, since the lowest states are too close to rank with confidence. One of them has opposed spins and no net moment, and the values are for another.", "This is the lowest state found from eight collinear starts. The list's distances and energies, per Np, are from rougher runs with fewer k-points, on the structure relaxed from parallel spins. With the full k-points, and relaxed only where that promised a gain, the best other state lies within 0.1 meV per Np of it. The list leaves out further states, from 0.0 up.", "The electrons with a U may settle in several states, and this is the lowest that a search found in this cell. A run that starts from free atoms' orbitals, with high parallel spins, ends instead in a metal. Before DFT's relaxation, which may have begun from a structure that a learned potential had relaxed, that lies 107 meV per atom above the lowest state that a search of the orbitals finds."]}}